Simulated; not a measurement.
{"formula": "ZnGeAs2", "space_group": "R3m", "property": "relaxed structure and formation energy", "method": {"name": "r²SCAN", "program": "dft", "known_error": "On compounds other than oxides and halides in our tests, it missed measured formation enthalpies by 0.06 eV per atom and volumes by 1.6% on average. Its competing phases and elements may have used any of our builds. Put on one zero, their energies agreed within 0.13 meV per atom in nine of ten, but about one magnetic run in fifty ended in another state."}, "notes": ["A learned potential took the relaxation's first steps, and DFT finished it. No distortion of lower symmetry was looked for, except any that an order of spins or orbitals brings, so the crystal may be unstable against one.", "The hull is built from a list of measured and predicted phases of these elements, in the same method. Most of those were relaxed by a learned potential and then loosely by DFT, which in a few left the potential's cell as it was.", "The states at the Fermi level are averaged over about 0.1 eV.", "A label such as As1 counts that element's sites, in the structure's order.", "The formation energy is relative to hcp Zn, diamond Ge and black As (not its usual form).", "The relaxed crystal is itself among the listed phases, one from the Materials Project."], "structure": {"cell": {"a": 4.02, "c": 19.518}, "sites": [["Zn", "3a", 0, 0, 0], ["Ge", "3a", 0, 0, 0.4839], ["As", "3a", 0, 0, 0.362], ["As", "3a", 0, 0, 0.8699]], "relaxed_in": "r²SCAN", "before_relaxation": {"source": "a calculated one from the Materials Project", "space_group": "R3m", "cell": {"a": 4.07, "c": 19.774}, "sites": [["Zn", "3a", 0, 0, 0], ["Ge", "3a", 0, 0, 0.4848], ["As", "3a", 0, 0, 0.3626], ["As", "3a", 0, 0, 0.8703]]}}, "values": {"formation_energy_eV_per_atom": -0.157, "energy_above_hull_meV_per_atom": 72, "cohesive_energy_eV_per_atom": 2.93, "band_gap_eV": 0.0, "states_at_fermi_level_per_eV_per_atom": 0.12, "unenhanced_sommerfeld_coefficient_mJ_per_K2_per_mol_of_atoms": 0.28, "density_g_per_cm3": 5.25, "volume_Å3_per_atom": 22.76, "magnetic_order": "none", "dimensions_of_bonding": 3, "is_polar": true, "nearest_neighbours_Å": {"Ge–As": 2.38, "Zn–As": 2.39}, "neighbours": {"Zn": "4 As (3 at 2.39 and 1 at 2.54 Å) [ZnAs₄ tetrahedron, angles 104 to 115°]", "Ge": "4 As (1 at 2.38 and 3 at 2.54 Å) [GeAs₄ tetrahedron, angles 105 to 114°]", "As1": "1 Ge at 2.38 Å and 3 Zn at 2.39 Å", "As2": "1 Zn at 2.54 Å and 3 Ge at 2.54 Å"}, "shortest_distances_of_other_pairs_Å": {"Zn–Ge": 3.74}, "lowest_mixture_of_other_formulas": [{"formula": "ZnAs2", "space_group": "P2_1/c", "share_of_atoms": 0.75, "formation_energy_eV_per_atom": -0.223, "structure_is_from": "the Materials Project"}, {"formula": "Ge", "share_of_atoms": 0.25}], "energy_above_that_mixture_meV_per_atom": 11}, "measured": ["Measured on ZnGeAs2 (chalcopyrite, I-42d): band gap 1.15 eV (at Γ).", "Measured on ZnGeAs2 (I-42d): band gap 1.15 eV.", "Measured on ZnGeAs2 (chalcopyrite, I-42d): band gap 1.15 eV (300 K).", "Measured on ZnGeAs2 (chalcopyrite, I-42d): density 5.32 g/cm³.", "Measured on ZnGeAs2 (I-42d): formation enthalpy -73.2 kJ/mol.", "Measured on ZnGeAs2 (I-42d): formation enthalpy -0.19 eV/atom.", "Measured on ZnGeAs2 (I-42d): volume 22.40 Å³/atom (diffraction)."], "notes_on_the_results": {"notes": ["Through its 4 As, Zn shares corners with 6 Zn (Zn–As–Zn 115°) and 6 Ge. Through its 4 As, Ge shares corners with 6 Zn and 6 Ge (Ge–As–Ge 105°).", "The crystal lies 72 meV per atom above another structure of this formula, a measured one (COD 2310650) in space group I-42d. That structure has a formation energy of −0.229 eV per atom and 22.5 Å³ per atom, and is listed with 8 atoms in its primitive cell. On its own mesh of k-points, that structure's gap is 0.6 eV in r²SCAN (a full calculation, which looks between those k-points, may find it up to 1 eV narrower, or closed).", "No moments survive from a start with parallel spins.", "It has no gap, as the valence and conduction bands overlap, by at least 0.39 eV."]}, "run_times": {"relaxation_and_ground_state": ["The learned potential PET-MAD, first guess at the structure, which DFT may not use (4 atoms): 15 s on 4 vCPUs (AMD EPYC).", "r²SCAN single point, 3 runs (4 atoms): from 5 s (392 k-points, light settings) to 9 s (108 k-points, spin-polarised) on 4 vCPUs (AMD EPYC), summing to 22 s.", "r²SCAN relaxation (4 atoms, 500 k-points, 6 steps): 15 s on 4 vCPUs (AMD EPYC).", "r²SCAN relaxation (4 atoms, 2,704 k-points, 6 steps): 21 s on 16 vCPUs (AMD EPYC).", "r²SCAN single point with band energies, 2 runs (4 atoms, 500 k-points): 8 s (bands at 15 k-points) and 14 s (bands at 264 k-points) on 4 vCPUs (AMD EPYC).", "r²SCAN single point with band energies (4 atoms, 500 k-points, bands at 836 k-points): 12 s on 16 vCPUs (AMD EPYC).", "Together these used 14 vCPU-minutes."]}}